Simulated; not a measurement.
{"formula": "SnAs2Se4", "space_group": "R-3m", "property": "Mössbauer parameters", "of": {"nucleus": "119Sn"}, "method": {"name": "r²SCAN+rVV10", "program": "dft", "known_error": "In our tests its isomer shifts missed 27 measured ones by 0.12 mm/s on average, and its splittings were typically a quarter off, and too large for tin(II)."}, "notes": ["The parameters are for atoms at rest. Velocities are for the γ ray of 23.87 keV. The splitting has the sign of eQVzz, for the excited level's tabulated quadrupole moment Q of −132 mb (Stone, IAEA, INDC(NDS)-0833, 2021).", "The isomer shift is against CaSnO₃ or SnO₂, from the density at the nucleus by a straight line that is fitted to the measured shifts of 27 sites. How well it ranks similar crystals hasn't been tested.", "Spin–orbit coupling is left out, which can move the gradients at and beside Sn. In our tests it moved some heavy elements' by next to nothing, and Bi's in Bi₂Se₃ by over half."], "caution": "The crystal's structure or ground state is in some doubt; see the notes after the results.", "values": {"sites": {"Sn": {"isomer_shift_mm_per_s": 3.53, "quadrupole_splitting_mm_per_s": 0.09, "Vzz_1e21_V_per_m2": -1.12, "asymmetry": 0, "Vzz_axis": "along c"}}}, "structure": {"cell": {"a": 3.888, "c": 38.449}, "sites": [["Sn", "3a", 0, 0, 0], ["As", "6c", 0, 0, 0.4272], ["Se", "6c", 0, 0, 0.1298], ["Se", "6c", 0, 0, 0.2848]], "relaxed_in": "r²SCAN+rVV10", "starting_structure": "a guess, made by putting other elements into a structure that a learned potential had relaxed, and scaling its cell"}, "ground_state": {"method": "r²SCAN+rVV10", "program": "dft", "energy_above_hull_meV_per_atom": 80, "magnetic_order": "none"}, "notes_on_the_results": {"notes": ["By Löwdin's projections, Sn's valence shell holds 1.83 s and 1.82 p electrons, of which the p orbital along the axis of Vzz holds 0.62 electrons, and the two across it 0.60 each on average. These counts move charge from anions to cations, so they compare only between sites with like neighbours, and to about 0.03 electron. In our tests an imbalance of under 0.2 electron followed the gradient poorly. In a few test crystals an s electron was worth about +3.6 mm/s of shift, and a p electron −0.4.", "The remaining notes are on the crystal's structure and ground state.", "In r²SCAN+rVV10, a gap as narrow as this crystal's is often half the real one, or less."]}, "run_times": {"this_property": ["r²SCAN+rVV10 single point with electric field gradients (7 atoms, 256 k-points): 12 s on 4 vCPUs (AMD EPYC).", "r²SCAN+rVV10 single point (7 atoms, 256 k-points): 12 s on 4 vCPUs (AMD EPYC).", "Together these used 96 vCPU-seconds."]}}